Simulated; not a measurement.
{"formula": "CrZrNbO6", "space_group": "P4_2nm", "property": "Bader charges", "method": {"name": "r²SCAN+U (U = 1 eV on Cr), with Bader's analysis of the density", "program": "our DFT code", "known_error": "In our tests on over 100 crystals, our DFT code's and VASP's mean charges of an element differed by 0.01 e in the median, and by about 0.3 e at most, in perchlorates, where our DFT code's match a calculation with all the electrons."}, "notes": ["A Bader charge is not an oxidation state: in a salt it's usually smaller, and in an alloy it also counts how the atoms share the space.", "Our own script averages the atoms' charges, and gives any maximum of the density on a bond between two like atoms of a non-metal or metalloid to those atoms.", "The remaining notes are on the crystal's structure and ground state.", "In our tests on oxides, the gap in r²SCAN with a U missed measured ones by 0.5 eV on average, and was about as often too wide as too narrow.", "r²SCAN+U can choose the wrong magnetic order, or give one to a crystal that really has none."], "structure": {"cell": {"a": 4.724, "c": 9.301}, "sites": [["Cr", "2a", 0, 0, 0], ["Zr", "2a", 0, 0, 0.3303], ["Nb", "2a", 0, 0, 0.6655], ["O", "4c", 0.1875, 0.1875, 0.8337], ["O", "4c", 0.1989, 0.1989, 0.5098], ["O", "4c", 0.2002, 0.2002, 0.1609]], "relaxed_in": "r²SCAN+U (U = 1 eV on Cr)", "starting_structure": "a calculated one from the Alexandria database"}, "values": {"mean_charges_e": {"Cr": 1.93, "Zr": 2.71, "Nb": 2.91, "O": -1.26}, "mean_basin_volumes_Å3": {"Cr": 7.9, "Zr": 10.0, "Nb": 8.9, "O": 12.8}}, "ground_state": {"method": "r²SCAN+U", "program": "our DFT code", "energy_above_hull_meV_per_atom": 40, "magnetic_order": "antiferromagnetic"}, "run_times": {"this_property": ["Our DFT code, r²SCAN+U single point with Bader charges (36 atoms, 96 k-points, spin-polarised): 86 s on 16 vCPUs (AMD EPYC)."]}}